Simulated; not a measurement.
{"material": "amorphous SiO₂/largely crystalline HfO₂ with an oxide layer of Te, at 10.9×10¹⁴ cations/cm²", "family": "thinner and thicker dipole layers between amorphous silica and largely crystalline hafnia", "design": {"dopant": "Te", "codopant": null, "share": 50, "cations": 12}, "added_cations_1e14_per_cm2": {"Te": 10.88}, "method": "Learned potentials made this structure. NEP89 quenched the two films, and PET-MAD relaxed them, and then, with every mass set to 25 u, melted the middle of the stack at 5000 K, held it at 3200 K for 4.5 ps, cooled it to 1400 K in 9 ps and then to 100 K, and relaxed it. r²SCAN at 500 eV (PAW, Γ point, dipole correction) then relaxed it for up to 12 steps, towards 0.12 eV/Å. Atoms tagged 0 stayed where the potentials put them, and those tagged 2 moved as one body. The undoped stacks' and crystalline oxides' values were calculated beforehand in the DFT code, with the same PAW files. A threshold shift is the vacuum step of a blank, which is the same stack with a layer of HfO₂, less this stack's. The blank's layer has as many cations as this one. What HSE06 adds to the blank is taken from a blank with eight. No cell was tested for whether bonds still join the silica to the hafnia.", "check_against_measurements": "At this dose the method failed its check. With La, Al and Y, mean shifts from the blank were 0.37 V off, where predicting no shift gives 0.29, though the three came out in the measured order. From the stack with no layer, which wasn't the check's zero, they were 0.20 V off. The measured values were interpolated or scaled from other doses, and the other elements and quantities are unchecked at this one. No measured shift was compared for Te.", "limits": "There is no silicon channel, gate metal or fixed charge, and the layer was put at the interface by hand. The potentials have no explicit long-range electrostatics. PET-MAD's energies favour large dipoles more than r²SCAN's do, so it probably exaggerates differences between layers. The slab's free faces can set its gap. The melt's height is fixed by an assumed volume for each oxide, which the added thickness mostly repeats.", "note": "This is one small glass. Its step scatters from glass to glass by 0.6 to 1.2 V, depending on the layer, so only the mean of many is a prediction. A state's shares are as the DFT code divides it among the atoms, and another division would give other shares.", "zero_of_the_shifts": "The blank only adds HfO₂ to HfO₂, which should shift nothing, yet its vacuum step lies 0.41 ± 0.05 V from that of the stack with no layer, for an unknown cause. So the zero of these shifts is unsure by about that much, and those from the blank were mostly more negative than the measured ones.", "threshold_shift_of_all_cells_V": {"mean": -0.941, "standard_error": 0.08, "cells": 128, "mean_from_the_stack_with_no_layer": -0.531}, "r2SCAN": {"vacuum_step_hafnia_less_silica_eV": -0.095, "slab_gap_eV": 3.479, "highest_filled_state_shares": {"O": 0.95, "Si": 0.0, "Hf": 0.05, "Te": 0.0}, "lowest_empty_state_shares": {"O": 0.45, "Si": 0.01, "Hf": 0.05, "Te": 0.49}, "threshold_shift_V": -1.736, "largest_force_left_eV_per_angstrom": 0.282, "dopants": {"Te": {"effective_coordination_number": 3.27, "oxygen_bond_angstrom": 1.924, "share_of_its_oxygens_on_Si": 0.06, "share_of_its_oxygens_on_Hf": 0.66}}, "Si_O_Si_bridges": 47, "oxygens_on_one_Si": 2, "O_O_bonds": 0}, "structure_from_the_learned_potentials": {"cell_angstrom": [10.5, 10.5, 32.0], "elements": "O Si O Si O O O Si Si Si Si O O O O O O O Si O O O O O O O O Si Si O O O Si Si Si Si O O O O O Si O Si Si O O Si O O O Si Si Si O O Si O O O O O O O O O O Si Si O O Si O O O Hf Hf O O O O Hf Hf O O Hf O O O Hf Hf O Hf O O O O O O Hf Hf Hf O Hf Hf O O O O O O O O O Hf Hf Hf O O O O Hf Hf O O O Hf O O Hf O Hf Hf O Hf O O O O Hf O O O O Te O O O Te O Te O O O Te O Te O Te O O O Te O O O O O O Te Te O Te O Te O O O Te O", "tags": "000111001000100001110011001000101100001100001110000111111100111110111110122111221122221221111121112222111211111111122221222222111121212122122222111111111111111111111111111111111111", "positions_angstrom": [[5.39, 8.342, 5.867], [2.246, 3.444, 5.951], [2.34, 6.485, 7.935], [2.296, 9.006, 11.583], [9.091, 5.217, 10.713], [6.14, 9.352, 12.748], [1.194, 2.421, 5.234], [0.856, 8.887, 6.45], [7.786, 4.46, 10.108], [4.861, 2.137, 6.566], [2.404, 6.354, 6.306], [0.125, 1.775, 7.559], [9.553, 9.624, 10.483], [1.341, 10.381, 6.012], [5.27, 7.155, 8.183], [6.27, 3.005, 6.578], [5.158, 4.375, 8.426], [3.229, 3.73, 9.907], [1.645, 1.392, 11.299], [5.57, 6.842, 12.526], [3.773, 2.955, 5.659], [7.704, 4.504, 8.461], [8.755, 9.991, 12.971], [3.99, 4.812, 12.109], [3.962, 6.274, 5.937], [1.108, 8.76, 8.047], [2.323, 8.09, 10.244], [6.443, 4.4, 7.43], [5.823, 9.786, 6.481], [7.312, 9.922, 5.892], [7.258, 0.384, 10.146], [1.628, 7.661, 5.711], [5.576, 5.284, 12.14], [7.204, 10.474, 13.256], [0.986, 2.712, 8.539], [5.941, 8.342, 9.038], [6.418, 5.698, 6.438], [5.719, 9.681, 8.11], [2.594, 0.081, 11.32], [0.8, 8.952, 12.299], [4.353, 1.982, 8.117], [0.433, 1.247, 6.055], [5.031, 0.62, 6.007], [8.786, 10.09, 6.445], [10.047, 9.994, 11.981], [5.165, 8.46, 10.447], [3.552, 8.516, 12.501], [1.553, 7.498, 8.949], [9.752, 8.802, 6.182], [9.444, 0.815, 5.593], [1.853, 4.984, 5.616], [2.73, 4.075, 11.394], [0.119, 5.175, 10.177], [5.122, 8.312, 12.053], [0.23, 0.98, 12.0], [2.323, 2.654, 12.092], [6.856, 1.755, 10.897], [5.426, 2.382, 10.425], [0.121, 3.906, 9.186], [8.699, 10.322, 8.06], [7.534, 8.342, 9.371], [6.428, 5.11, 10.76], [6.316, 4.387, 13.262], [0.316, 6.619, 9.501], [1.455, 1.756, 9.747], [2.088, 3.343, 7.55], [1.348, 4.967, 11.279], [8.28, 9.799, 9.504], [4.557, 3.11, 9.242], [7.934, 2.913, 10.584], [1.828, 2.34, 18.783], [5.295, 6.881, 6.581], [8.952, 3.466, 19.179], [7.81, 0.469, 26.762], [7.482, 9.219, 24.949], [7.478, 5.874, 22.519], [0.616, 3.928, 19.117], [1.078, 7.492, 23.193], [10.251, 0.474, 26.711], [4.953, 9.225, 24.753], [7.505, 6.38, 20.594], [5.553, 7.285, 20.096], [1.12, 3.969, 25.238], [2.559, 3.967, 26.764], [5.0, 7.473, 26.711], [8.956, 5.719, 26.338], [7.345, 8.259, 19.019], [7.81, 3.969, 26.766], [2.233, 2.219, 24.95], [10.184, 2.468, 22.587], [2.185, 6.981, 20.293], [6.88, 1.369, 12.478], [3.397, 6.057, 17.455], [6.375, 0.139, 22.983], [2.56, 0.468, 26.764], [5.89, 9.165, 20.86], [0.452, 2.947, 20.869], [3.916, 7.35, 15.958], [7.482, 2.22, 24.951], [3.704, 5.718, 26.339], [3.705, 9.217, 26.338], [6.37, 3.97, 25.239], [9.386, 6.742, 18.162], [0.314, 5.667, 22.472], [10.395, 9.027, 22.579], [2.232, 9.219, 24.949], [3.715, 0.207, 22.151], [6.284, 7.471, 23.099], [0.678, 8.354, 20.814], [0.997, 3.898, 23.212], [8.761, 1.956, 15.67], [2.307, 5.574, 21.675], [1.6, 7.365, 17.864], [8.383, 1.906, 21.734], [7.237, 0.099, 21.229], [1.119, 0.469, 25.238], [8.956, 2.219, 26.339], [10.251, 3.974, 26.708], [10.205, 2.226, 24.754], [9.19, 7.16, 22.381], [7.811, 7.469, 26.763], [1.12, 7.469, 25.236], [8.955, 9.219, 26.338], [2.56, 7.467, 26.762], [10.204, 9.228, 24.752], [10.203, 5.728, 24.753], [4.831, 9.112, 22.626], [9.025, 4.443, 22.441], [6.225, 4.252, 23.062], [3.08, 1.041, 17.751], [2.232, 5.717, 24.949], [9.188, 7.548, 20.111], [6.369, 7.469, 25.238], [3.78, 7.842, 21.492], [6.369, 0.468, 25.237], [2.912, 9.728, 16.8], [7.482, 5.718, 24.952], [10.251, 7.474, 26.709], [4.218, 1.156, 19.457], [3.705, 2.218, 26.34], [4.955, 2.224, 24.755], [5.0, 3.973, 26.711], [5.001, 0.47, 26.71], [4.953, 5.727, 24.754], [3.094, 1.514, 20.934], [0.054, 5.894, 20.398], [2.411, 5.125, 15.691], [6.696, 5.876, 15.568], [0.235, 5.65, 14.139], [0.439, 0.499, 22.866], [7.6, 3.134, 20.385], [0.546, 0.631, 17.136], [0.157, 3.789, 14.277], [2.2, 5.203, 18.936], [4.354, 9.172, 15.754], [7.029, 1.447, 19.676], [3.696, 3.723, 15.467], [2.642, 2.285, 16.106], [0.124, 2.248, 15.79], [0.059, 3.517, 17.151], [5.821, 8.975, 17.018], [8.882, 5.819, 13.635], [7.602, 4.541, 14.702], [5.197, 5.56, 21.172], [4.894, 0.89, 16.598], [10.319, 6.117, 15.916], [4.329, 2.98, 21.42], [2.0, 10.281, 19.245], [8.846, 9.452, 21.236], [0.011, 7.802, 17.033], [6.807, 1.358, 16.368], [9.93, 9.132, 18.625], [7.082, 7.475, 17.271], [6.238, 2.91, 15.488], [4.272, 4.6, 22.512], [5.839, 6.356, 18.133], [3.809, 7.282, 19.063], [6.905, 0.13, 14.84], [0.238, 0.364, 19.004], [4.367, 4.268, 17.138]]}, "structure_after_r2SCAN": {"cell_angstrom": [10.5, 10.5, 32.0], "elements": "O Si O Si O O O Si Si Si Si O O O O O O O Si O O O O O O O O Si Si O O O Si Si Si Si O O O O O Si O Si Si O O Si O O O Si Si Si O O Si O O O O O O O O O O Si Si O O Si O O O Hf Hf O O O O Hf Hf O O Hf O O O Hf Hf O Hf O O O O O O Hf Hf Hf O Hf Hf O O O O O O O O O Hf Hf Hf O O O O Hf Hf O O O Hf O O Hf O Hf Hf O Hf O O O O Hf O O O O Te O O O Te O Te O O O Te O Te O Te O O O Te O O O O O O Te Te O Te O Te O O O Te O", "tags": "000111001000100001110011001000101100001100001110000111111100111110111110122111221122221221111121112222111211111111122221222222111121212122122222111111111111111111111111111111111111", "positions_angstrom": [[5.39, 8.342, 5.867], [2.246, 3.444, 5.951], [2.34, 6.485, 7.935], [2.29, 9.008, 11.582], [9.088, 5.21, 10.703], [6.161, 9.327, 12.664], [1.194, 2.421, 5.234], [0.856, 8.887, 6.45], [7.787, 4.44, 10.119], [4.861, 2.137, 6.566], [2.404, 6.354, 6.306], [0.125, 1.775, 7.559], [9.552, 9.608, 10.48], [1.341, 10.381, 6.012], [5.27, 7.155, 8.183], [6.27, 3.005, 6.578], [5.158, 4.375, 8.426], [3.243, 3.716, 9.903], [1.632, 1.386, 11.29], [5.543, 6.831, 12.495], [3.773, 2.955, 5.659], [7.704, 4.504, 8.461], [8.764, 9.965, 12.983], [4.001, 4.767, 12.123], [3.962, 6.274, 5.937], [1.108, 8.76, 8.047], [2.317, 8.09, 10.24], [6.443, 4.4, 7.43], [5.823, 9.786, 6.481], [7.312, 9.922, 5.892], [7.256, 0.375, 10.144], [1.628, 7.661, 5.711], [5.58, 5.263, 12.17], [7.199, 10.416, 13.269], [0.986, 2.712, 8.539], [5.941, 8.342, 9.038], [6.418, 5.698, 6.438], [5.719, 9.681, 8.11], [2.588, 0.081, 11.305], [0.802, 8.951, 12.296], [4.353, 1.982, 8.117], [0.433, 1.247, 6.055], [5.031, 0.62, 6.007], [8.786, 10.09, 6.445], [10.044, 9.978, 11.983], [5.138, 8.448, 10.421], [3.551, 8.522, 12.488], [1.553, 7.498, 8.949], [9.752, 8.802, 6.182], [9.444, 0.815, 5.593], [1.853, 4.984, 5.616], [2.738, 4.067, 11.386], [0.119, 5.176, 10.182], [5.11, 8.299, 12.027], [0.214, 0.969, 11.969], [2.305, 2.65, 12.078], [6.864, 1.733, 10.925], [5.437, 2.362, 10.43], [0.121, 3.906, 9.186], [8.699, 10.322, 8.06], [7.532, 8.339, 9.358], [6.424, 5.062, 10.783], [6.332, 4.438, 13.333], [0.314, 6.613, 9.485], [1.464, 1.752, 9.734], [2.088, 3.343, 7.55], [1.368, 4.967, 11.252], [8.28, 9.794, 9.509], [4.575, 3.1, 9.252], [7.939, 2.889, 10.583], [1.432, 1.679, 18.67], [5.295, 6.881, 6.581], [8.843, 2.767, 19.332], [7.824, -0.167, 26.875], [7.495, 8.583, 25.062], [7.637, 5.3, 22.721], [0.406, 3.471, 19.23], [1.135, 6.846, 23.307], [10.264, -0.162, 26.824], [4.967, 8.589, 24.866], [7.488, 5.792, 20.795], [5.609, 6.612, 20.14], [1.133, 3.333, 25.351], [2.572, 3.332, 26.877], [5.014, 6.838, 26.824], [8.969, 5.083, 26.451], [7.369, 7.825, 19.28], [7.823, 3.333, 26.879], [2.246, 1.583, 25.063], [10.22, 1.842, 22.687], [2.228, 6.361, 20.371], [6.888, 1.326, 12.498], [3.126, 5.674, 17.429], [6.357, -0.527, 23.078], [2.573, -0.168, 26.877], [5.856, 8.486, 21.009], [0.442, 2.407, 20.954], [3.78, 6.976, 16.019], [7.496, 1.584, 25.064], [3.718, 5.082, 26.452], [3.719, 8.581, 26.451], [6.383, 3.334, 25.352], [9.363, 6.263, 18.275], [0.362, 5.024, 22.566], [10.497, 8.408, 22.693], [2.245, 8.583, 25.062], [3.689, -0.484, 22.16], [6.269, 6.816, 23.214], [0.728, 7.694, 20.913], [1.036, 3.251, 23.318], [8.483, 1.923, 15.531], [2.239, 4.917, 21.692], [1.51, 6.941, 17.946], [8.4, 1.242, 21.86], [7.234, -0.606, 21.342], [1.132, -0.167, 25.351], [8.969, 1.584, 26.452], [10.264, 3.338, 26.821], [10.218, 1.59, 24.867], [9.26, 6.554, 22.541], [7.824, 6.833, 26.876], [1.133, 6.833, 25.349], [8.969, 8.583, 26.451], [2.573, 6.832, 26.875], [10.217, 8.592, 24.865], [10.217, 5.092, 24.866], [4.832, 8.418, 22.744], [9.05, 3.792, 22.608], [6.237, 3.724, 23.076], [3.018, 0.557, 17.796], [2.246, 5.082, 25.062], [9.179, 6.987, 20.249], [6.383, 6.833, 25.351], [3.802, 7.13, 21.579], [6.382, -0.168, 25.35], [2.792, 9.385, 16.632], [7.496, 5.082, 25.065], [10.264, 6.838, 26.822], [4.06, 0.753, 19.541], [3.718, 1.582, 26.453], [4.968, 1.589, 24.868], [5.013, 3.337, 26.824], [5.014, -0.165, 26.823], [4.967, 5.092, 24.867], [3.095, 0.949, 21.141], [-0.072, 5.238, 20.502], [2.186, 4.662, 15.615], [6.814, 6.294, 15.382], [0.449, 5.168, 14.394], [0.527, -0.114, 22.984], [7.529, 2.451, 20.577], [-0.385, 0.233, 17.245], [0.094, 3.348, 14.406], [2.04, 4.66, 18.925], [4.371, 8.759, 15.829], [6.918, 0.794, 19.874], [3.651, 3.269, 15.418], [2.66, 1.93, 16.249], [-0.185, 1.896, 15.933], [-0.171, 3.222, 17.23], [5.66, 8.504, 17.264], [8.989, 5.441, 13.68], [7.6, 4.734, 14.78], [5.037, 4.797, 20.962], [4.85, 0.351, 16.704], [10.228, 5.782, 15.99], [4.362, 2.266, 21.737], [1.829, 9.747, 18.965], [8.89, 8.82, 21.448], [-0.096, 7.476, 17.219], [6.658, 1.143, 16.366], [9.891, 8.613, 18.816], [7.16, 7.256, 17.423], [5.817, 2.51, 15.456], [4.352, 4.057, 22.53], [6.16, 5.882, 18.179], [3.843, 6.612, 19.071], [6.856, -0.082, 14.853], [0.114, 0.005, 19.073], [4.276, 4.053, 16.983]]}, "run_times": ["melt and quench of 2 cells with the learned potential PET-MAD, 64 runs (180 atoms): 2,871 to 10,060 s each on 4 vCPUs (AMD EPYC, Intel Xeon).", "r²SCAN relaxation, 128 runs (180 atoms): 181 to 1,734 s each on 16 vCPUs (AMD EPYC, Intel Xeon).", "HSE06 single point, 4 runs (180 atoms): 1,315 to 2,470 s each on 16 vCPUs (Intel Xeon)."]}